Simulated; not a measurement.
{"material": "amorphous Ge₁₄Se₈₆", "nominal_atomic_percent": {"Ge": 14.0, "Se": 86.0}, "how_its_cells_were_made": "A learned potential (a NEP) cooled 6 melts of about 100 atoms (starting temperature 1200 K) at 0.7 K/ps, under 0.3 GPa, and another, PET-MAD, annealed them. VASP, in r²SCAN+rVV10 without spin, then relaxed each glass's atoms and volume at 0 K. The melts were cooled under a load, which was chosen to bring six trial glasses near their measured densities. So fast a quench leaves more disorder than a real glass has, and the composition may really crystallise or unmix.", "cell": "Number 5 of 6. One cell's values scatter about the glass's.", "atoms_in_the_cell": {"Ge": 14, "Se": 86}, "structure": {"method": "A learned potential's quench, last relaxed in r²SCAN+rVV10 by our DFT code.", "cubic_cell_side_angstrom": 14.594, "positions_angstrom": {"Ge": [[1.84, 12.2, 5.05], [5.43, 13.22, 5.12], [6.42, 0.85, 10.68], [6.75, 10.31, 6.71], [13.62, 12.17, 6.39], [4.65, 10.55, 13.81], [6.7, 7.01, 7.98], [6.25, 3.75, 11.65], [4.0, 12.76, 1.92], [14.3, 7.24, 0.54], [3.94, 5.18, 9.15], [13.33, 10.18, 0.84], [9.91, 0.76, 0.64], [11.79, 12.9, 0.89]], "Se": [[0.32, 4.35, 13.54], [10.81, 14.26, 2.58], [3.58, 13.21, 10.83], [14.12, 8.63, 2.47], [9.93, 7.72, 11.82], [6.12, 3.25, 2.23], [5.09, 1.8, 12.4], [12.47, 5.72, 0.3], [7.19, 13.55, 13.54], [3.61, 8.12, 2.12], [1.56, 7.23, 11.1], [1.66, 14.57, 10.57], [7.92, 10.43, 13.0], [2.48, 11.59, 13.77], [10.25, 7.53, 2.79], [3.55, 12.93, 6.52], [11.86, 5.49, 10.28], [12.74, 3.37, 11.15], [7.56, 8.16, 6.09], [7.33, 2.86, 9.74], [10.47, 3.08, 0.57], [3.05, 13.74, 14.57], [14.59, 2.89, 9.92], [13.29, 13.07, 8.58], [12.16, 2.36, 4.51], [5.22, 5.35, 7.17], [4.89, 14.51, 3.22], [5.09, 14.04, 9.25], [1.66, 5.91, 0.21], [8.3, 11.62, 8.04], [4.97, 5.7, 11.24], [10.82, 9.71, 6.43], [4.42, 8.27, 13.7], [14.11, 12.43, 1.03], [11.86, 11.22, 11.49], [2.11, 6.71, 8.89], [12.53, 4.7, 4.48], [5.79, 11.41, 1.13], [14.17, 11.88, 11.78], [0.03, 4.85, 3.48], [14.2, 1.49, 1.27], [8.52, 5.89, 9.01], [1.41, 1.13, 2.79], [0.7, 10.74, 10.08], [11.13, 14.17, 13.58], [6.46, 11.18, 4.53], [13.6, 7.28, 7.5], [10.81, 7.35, 0.53], [14.01, 8.96, 13.51], [12.82, 1.52, 6.55], [4.74, 10.02, 7.95], [5.85, 8.63, 9.5], [5.3, 6.64, 1.4], [9.7, 7.92, 9.49], [2.47, 11.26, 2.98], [0.71, 10.5, 6.28], [12.4, 5.29, 8.02], [11.07, 2.26, 8.06], [12.22, 7.95, 5.73], [1.57, 5.0, 5.27], [9.16, 2.36, 6.77], [4.21, 2.61, 0.91], [2.32, 9.44, 11.22], [8.75, 13.28, 6.47], [8.27, 14.25, 11.57], [1.84, 7.32, 5.42], [3.91, 7.91, 4.49], [6.82, 0.04, 6.45], [2.62, 3.09, 2.61], [7.82, 8.08, 12.74], [10.99, 10.68, 0.86], [11.61, 11.62, 5.28], [9.73, 3.6, 13.0], [1.99, 3.54, 11.13], [11.79, 10.24, 9.5], [9.15, 4.01, 3.58], [7.58, 0.78, 0.4], [3.22, 2.93, 9.18], [0.82, 14.2, 8.43], [5.24, 5.12, 3.32], [7.7, 4.75, 13.28], [0.05, 13.8, 5.01], [0.86, 2.09, 13.98], [5.99, 11.2, 11.9], [9.02, 4.54, 5.92], [8.38, 6.12, 2.94]]}}, "density": {"method": "The volume that VASP's r²SCAN+rVV10 gave after the learned potential's quench.", "known_error": "It was about 4% under the measured density in 32 chalcogenide glasses and films.", "g_per_cm3": 4.17}, "thermal_conductivity": {"method": "Calculated by the harmonic theory of Allen and Feldman, in r²SCAN+rVV10 without spin, by our plane-wave PAW DFT code. That relaxed the cell's atoms again at its volume, to 0.003 eV/Å, and found its force constants by perturbation theory, at 300 eV and Γ. They were interpolated to 4×4×4 wavevectors. The long-ranged forces of the Born charges are left out in this cell, where the filled and empty levels at that k-point, which may be a defect's, lie within 0.5 eV, and the levels there are smeared by 0.05 eV. A mode's diffusivity sums its couplings to the others by the heat flux, and we gave that sum's delta function a Gaussian's standard deviation of 0.36 meV, which is four spacings of the lower half of the modes. The modes have Bose–Einstein statistics, and the structure is frozen at every temperature. Anharmonicity, the long free paths of sound waves, any electrons' heat and a film's interfaces are left out.", "known_error": "It usually reads low, and it failed its check on changes. For about 35 chalcogenide glasses and films at room temperature, it gave a median of about 0.75 of the measured value, and 0.6 to 1.15 for eight in ten. Most bulk selenides read about 0.7, as did Ge₂Sb₂Te₅, the best-measured film, while one laboratory's films and two Te-rich glasses mostly read high. It followed the changes among bulk Ge–Ga–Se glasses, but among like tellurides it did worse than assuming none. Other temperatures are unchecked, and many such glasses soften or crystallise below 600 K.", "at_300_k_w_per_m_k": 0.122, "along_x_y_and_z_at_300_k_w_per_m_k": [0.124, 0.146, 0.0964], "by_temperature_w_per_m_k": {"100 K": 0.113, "150 K": 0.118, "200 K": 0.12, "250 K": 0.121, "300 K": 0.122, "400 K": 0.123, "500 K": 0.123, "600 K": 0.123}}, "run_times": ["r²SCAN+rVV10 relaxation, perturbation theory and Allen–Feldman sums in our DFT code (100 atoms): 1,150 s on 16 vCPUs (AMD EPYC)."]}